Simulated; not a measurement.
{"formula": "VS2", "space_group": "R-3m", "property": "magnetocrystalline anisotropy and orbital moments", "method": {"name": "r²SCAN with spin–orbit coupling, in the projected form, by second variation, summed by tetrahedra", "program": "dft", "known_error": "On 20 ferromagnetic metals in our tests, given their measured structures and orders, it had the measured easy direction for 16 and the anisotropy constant within a factor of two for 10, but another order can reverse its sign. r²SCAN has no unique form for spins that can tilt. On 60 random magnets with small cells, in the DFT code but with smearing, older PAW data and coarser k-meshes, the spin–orbit part in its multicollinear form, which we trust less, differed from the projected form's by a median of 21%, and had the other sign for 6. In the projected form, second variation came within 10% of self-consistent runs for 56 of the 58 of those that had both."}, "notes": ["The anisotropy is for 0 K, and includes the dipolar energy. We haven't tested the orbital moments against measurements.", "The remaining notes are on the crystal's structure and ground state.", "r²SCAN+rVV10 can give a metal moments that are too large, or that the real one lacks, and can choose the wrong order."], "caution": "The crystal's structure or ground state is in some doubt; see the notes after the results.", "structure": {"cell": {"a": 3.247, "c": 17.826}, "sites": [["V", "3a", 0, 0, 0], ["S", "6c", 0, 0, 0.2533]], "relaxed_in": "r²SCAN+rVV10", "starting_structure": "a calculated one from the Alexandria database"}, "values": {"anisotropy_constant_MJ_per_m3": -0.33, "anisotropy_energy_meV_per_magnetic_atom": -0.11, "easy_plane_at_right_angles_to": "c", "direction_is_clear_of_the_k_point_error": true, "field_that_turns_it_out_of_the_plane_T": 3.9, "spin_magnetisation_T": 0.21, "orbital_moments_μB": {"spins along c": {"V": -0.014, "S": 0.001}, "spins along a": {"V": -0.018, "S": 0.002}}}, "ground_state": {"method": "r²SCAN+rVV10", "program": "dft", "energy_above_hull_meV_per_atom": 34, "magnetic_order": "ferromagnetic", "kind_of_order_is_decided_in_this_method": false}, "notes_on_the_results": {"notes": ["Spin–orbit coupling is added to the collinear state by second variation. In r²SCAN the spin moments within atomic spheres are V 1.03, S −0.10 μB.", "The spins lie in the plane at right angles to c. Along c they cost 0.111 meV per magnetic atom more, so K = −0.329 MJ/m³, to within about 0.010 from the k-points and how they are summed.", "In meV per magnetic atom, the energy along a less that along c is made of −0.103 from spin–orbit coupling in second variation with smearing, +0.001 from removing the smearing and −0.009 from the dipolar fields between the atoms (without a sample's shape). Half the change in each element's spin–orbit energy is V −0.029, S −0.071. That splits what two elements cause together equally between them, and would add up to the first part if second order were exact.", "Orbital moments are means over a site's atoms, projected on orthogonalised (Löwdin) atomic orbitals, in second variation, and positive where parallel to the atom's spin.", "As a magnet it has no easy axis, and so no magnetic hardness.", "The dipolar part is summed over the spin density of the run without spin–orbit coupling. It leaves out each atom's field on itself, taking an atom to be all the points that lie nearest to it. With touching spheres as the atoms, it would be −0.008 meV per magnetic atom, in place of −0.009.", "In its projected form, r²SCAN sees the spin density only along the direction that is being tested, so a tilt of the spins away from that direction has no exchange field.", "The finest k-mesh has 6,912 points. The directions' energies are summed on it by tetrahedra, which have no smearing but converge more slowly with the k-mesh. The density, the spin and orbital moments and the elements' shares have a Gaussian smearing of 0.1 eV. The PAW data and the cutoff, of 429 eV, are the defaults of the DFT code.", "The remaining notes are on the crystal's structure and ground state.", "Another structure of this formula, one from the Materials Project in space group P6_3/mmc, lies 20 meV per atom below the crystal.", "The magnetic order is undecided, since the lowest states are too close to rank with confidence.", "The V ions lie on a symmetry axis and, by a rough count from the net moment, may have their d level partly filled, and no run started from a Jahn–Teller distortion that alternates from ion to ion. So r²SCAN+rVV10 could have missed a gap that needs such a distortion, or an order of the orbitals or charges.", "The ground state's bands, in r²SCAN+rVV10, touch or overlap only slightly, and that functional can close a real gap."]}, "run_times": {"this_property": ["r²SCAN single point (3 atoms, 864 k-points, spin-polarised): 7 s on 4 vCPUs (Intel Xeon).", "NumPy and SciPy, dipolar sum over the spin density: 1 s on 4 vCPUs (Intel Xeon).", "r²SCAN single point with force-theorem magnetic anisotropy, continued from the converged state (3 atoms, 864 k-points, 6,912-point k-mesh for the non-self-consistent bands, spin-polarised): 43 s on 4 vCPUs (Intel Xeon).", "Together these used 3.4 vCPU-minutes."]}}